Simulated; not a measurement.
{"formula": "MgNbNiIr", "space_group": "F-43m", "property": "relaxed structure and formation energy", "method": {"name": "r²SCAN", "program": "dft", "known_error": "On magnetic metals in our tests, it missed measured formation enthalpies by 0.08 eV per atom and volumes by 2% on average. Its competing phases and elements may have used any of our builds. Put on one zero, their energies agreed within 0.13 meV per atom in nine of ten, but about one magnetic run in fifty ended in another state."}, "notes": ["A learned potential took the relaxation's first steps, and DFT finished it. No distortion of lower symmetry was looked for, except any that an order of spins or orbitals brings, so the crystal may be unstable against one.", "The values with spin–orbit coupling rest on a further run, with no atom moved and the spins started along c. All the others leave it out.", "The hull is built from a list of measured and predicted phases of these elements, in the same method. Most of those were relaxed by a learned potential and then loosely by DFT, which in a few left the potential's cell as it was.", "In our tests the cohesive energies of 22 transition metals missed by 0.4 eV per atom on average, and a compound carries its elements' errors in proportion.", "Our list of phases has no other structure of this formula, so none was compared.", "r²SCAN can give a metal moments that are too large, or that the real one lacks, and can choose the wrong order."], "caution": "Some of these results are doubtful; see the notes after them.", "values": {"formation_energy_eV_per_atom": -0.387, "energy_above_hull_meV_per_atom": 37, "cohesive_energy_eV_per_atom": 5.37, "band_gap_eV": 0.0, "states_at_fermi_level_per_eV_per_atom": 0.08, "unenhanced_sommerfeld_coefficient_mJ_per_K2_per_mol_of_atoms": 0.2, "density_g_per_cm3": 10.27, "volume_Å3_per_atom": 14.88, "magnetic_order": "antiferromagnetic", "kind_of_order_is_decided_in_this_method": true, "net_moment_μB_per_formula_unit": 0.0, "formation_energy_with_spin_orbit_eV_per_atom": -0.383, "band_gap_with_spin_orbit_eV": 0.0, "states_at_fermi_level_with_spin_orbit_per_eV_per_atom": 0.1, "dimensions_of_bonding": 3, "is_polar": false, "nearest_neighbours_Å": {"Mg–Ir": 2.68, "Mg–Ni": 2.68, "Nb–Ni": 2.68}, "neighbours": {"Mg": "4 Ni at 2.68 Å, 4 Ir at 2.68 Å and 6 Nb at 3.10 Å", "Nb": "4 Ni at 2.68 Å, 4 Ir at 2.68 Å and 6 Mg at 3.10 Å", "Ni": "4 Mg at 2.68 Å, 4 Nb at 2.68 Å and 6 Ir at 3.10 Å", "Ir": "4 Mg at 2.68 Å, 4 Nb at 2.68 Å and 6 Ni at 3.10 Å"}, "lowest_mixture_of_other_formulas": [{"formula": "NbNi3", "space_group": "Pmmn", "share_of_atoms": 0.333, "formation_energy_eV_per_atom": -0.281, "structure_is_from": "the Materials Project"}, {"formula": "Mg2NbIr3", "space_group": "Cmmm", "share_of_atoms": 0.333, "formation_energy_eV_per_atom": -0.582, "structure_is_from": "Alexandria"}, {"formula": "Mg3Ir", "space_group": "P6_3cm", "share_of_atoms": 0.185, "formation_energy_eV_per_atom": -0.35, "structure_is_from": "the Materials Project"}, {"formula": "Nb3Ir", "space_group": "Pm-3n", "share_of_atoms": 0.148, "formation_energy_eV_per_atom": -0.487, "structure_is_from": "the Materials Project"}], "energy_above_that_mixture_meV_per_atom": 37}, "structure": {"cell": {"a": 6.198}, "sites": [["Mg", "4a", 0, 0, 0], ["Nb", "4b", 0.5, 0.5, 0.5], ["Ni", "4c", 0.25, 0.25, 0.25], ["Ir", "4d", 0.75, 0.75, 0.75]], "relaxed_in": "r²SCAN", "before_relaxation": {"source": "a calculated one from the Alexandria database", "space_group": "F-43m", "cell": {"a": 6.24}, "sites": [["Mg", "4a", 0, 0, 0], ["Nb", "4b", 0.5, 0.5, 0.5], ["Ni", "4c", 0.25, 0.25, 0.25], ["Ir", "4d", 0.75, 0.75, 0.75]]}}, "notes_on_the_results": {"notes": ["The states at the Fermi level are averaged over about 0.1 eV. Its bands overlap so little that this average may be what gives it most of them, so they and the Sommerfeld coefficient are only rough.", "The formation energy is relative to hcp Mg, bcc Nb, ferromagnetic fcc Ni and fcc Ir.", "Any gap is under 0.05 eV, as the valence and conduction bands touch or nearly do. They are at most 0.02 eV apart.", "With spin–orbit coupling it has no gap, as the valence and conduction bands overlap by at least 0.02 eV."]}, "run_times": {"relaxation_and_ground_state": ["The learned potential PET-OMat, first guess at the structure, which DFT may not use (4 atoms): 13 s on 4 vCPUs (AMD EPYC).", "r²SCAN single point, 10 runs: from 5 s (4 atoms, 6×6×6 k-mesh, spin-polarised) to 17 s (8 atoms, 392 k-points, spin-polarised) on 4 vCPUs (AMD EPYC), summing to 1.9 min.", "r²SCAN relaxation, 3 runs (4 atoms, 9×9×9 k-mesh, 4 steps): from 8 s to 15 s (spin-polarised) on 4 vCPUs (AMD EPYC), summing to 35 s.", "r²SCAN relaxation, 3 runs (spin-polarised): from 15 s (4 atoms, 15×15×15 k-mesh, 4 steps) to 16 s (8 atoms, 392 k-points, 5 steps) on 16 vCPUs (AMD EPYC), summing to 47 s.", "r²SCAN single point with band energies, 2 runs (8 atoms, 392 k-points, spin-polarised): 12 s (bands at 100 k-points) and 52 s (bands at 666 k-points) on 16 vCPUs (AMD EPYC).", "r²SCAN single point with band energies (8 atoms, 392 k-points, bands at 26 k-points, spin-polarised): 25 s on 4 vCPUs (AMD EPYC).", "r²SCAN single point with density of states (8 atoms, 196 k-points, 1,568-point k-mesh for the density of states, spin-polarised): 15 s on 16 vCPUs (AMD EPYC).", "r²SCAN+SOC single point with density of states (8 atoms, 196 k-points, 1,568-point k-mesh for the density of states): 3.2 min on 16 vCPUs (AMD EPYC).", "r²SCAN+SOC single point with band energies (8 atoms, 196 k-points, bands at 10 k-points): 21 s on 16 vCPUs (AMD EPYC).", "Together these used 1.7 vCPU-hours."]}}